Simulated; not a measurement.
{"formula": "ZnGa2Se4", "space_group": "I-42m", "property": "refractive index and optical absorption", "method": {"name": "r²SCAN by independent particles, moved to HSE06's gap, without excitons, local fields, phonons or spin–orbit coupling", "program": "dft", "known_error": "In our tests on 54 crystals with direct gaps over 1.2 eV, it missed the refractive index measured below the gap by 3% on average, while Abbe numbers were about a quarter too high, and absorption near the edge was often only half the measured."}, "notes": ["The onsets share the error of HSE06's gap. In our tests on 150 semiconductors to which it gave 1 to 4 eV, HSE06 missed the measured gap by 0.3 eV on average, and was up to about 1 eV too narrow in ionic ones.", "The remaining notes are on the crystal's structure and ground state.", "The gap in r²SCAN is typically 20 to 30% too narrow, by our tests."], "caution": "Some of these results are doubtful; see the notes after them.", "values": {"refractive_index_at_long_wavelengths": 2.58, "electronic_permittivity": 6.67, "refractive_index_at_589_nm": 2.85, "refractive_index_at_589_nm_by_polarisation": {"across c": 2.87, "along c": 2.83}, "birefringence_at_long_wavelengths": 0.021, "birefringence_at_589_nm": 0.038, "abbe_number": null, "onset_of_direct_absorption_at_1_per_μm_eV": 2.16, "onset_above_band_gap_eV": 0.07, "onset_of_direct_absorption_at_10_per_μm_eV": 3.22, "direct_absorption_at_589_nm_per_μm": 0.47, "efficiency_of_an_ideal_solar_cell_0.5_μm_thick_by_direct_absorption_percent": 18.3}, "structure": {"cell": {"a": 5.463, "c": 11.28}, "sites": [["Zn", "2a", 0, 0, 0], ["Ga", "4d", 0, 0.5, 0.25], ["Se", "8i", 0.2346, 0.2346, 0.3802]], "relaxed_in": "r²SCAN", "starting_structure": "a calculated one from the Alexandria database"}, "ground_state": {"method": "r²SCAN", "program": "dft", "energy_above_hull_meV_per_atom": 8, "magnetic_order": "none"}, "notes_on_the_results": {"notes": ["Every transition is moved up by 0.49 eV, which makes the least direct gap 2.09 eV, as in HSE06. That is also its band gap.", "The transition across r²SCAN's least direct gap, at Γ, is allowed: its Kane energy 2|p|²/m is 4.75 eV, as a mean over polarisations (7.1 across c and 0.00 along c). That is summed over the 2 transitions within about 0.03 eV of the lowest.", "Some polarisation reaches 1 per μm at 2.12 eV, and at 2.35 eV all of them do, a spread of 0.23 eV. By axis, it is first reached at 2.12 eV across c and 2.35 eV along c.", "Up to 9 eV, the mean ε₂, smoothed by 0.1 eV, has a peak of 11 at 5.5 eV.", "Light of 589 nm lies above the direct gap, so the index there is the real part of a complex one, which we haven't tested and which can change fast with the wavelength. The mean index rises by 0.1674 from 656 to 486 nm, for an Abbe number of 11.1, which doesn't count, since the crystal absorbs at or near those wavelengths.", "Sunlight (AM1.5G) offers 12.8 mA/cm² above the band gap of 2.09 eV, of which a film 500 nm thick on a mirror, with no reflection at its front, absorbs 11.1. With only the radiative loss of a perfect absorber with that gap, a film's efficiency would be 18.3%.", "Spin–orbit coupling, which is left out, narrows the least direct gap by 0.14 eV, and may move the onsets by as much.", "The remaining notes are on the crystal's structure and ground state.", "The crystal lies 8 meV per atom above another structure of this formula, one from the Materials Project in space group I-4."]}, "run_times": {"this_property": ["HSE06 single point with band energies (7 atoms, 75 k-points, bands at 2 k-points): 19 s on 16 vCPUs (AMD EPYC).", "r²SCAN single point with independent-particle optics (7 atoms, 5×5×5 k-mesh, 83 bands, k·p interpolation between the k-points): 31 s on 4 vCPUs (AMD EPYC).", "r²SCAN single point with independent-particle optics (7 atoms, 5×5×5 k-mesh, 1 k-point for the optics, 13 empty bands): 13 s on 4 vCPUs (AMD EPYC).", "Together these used 8.0 vCPU-minutes."]}}